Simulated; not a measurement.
{"formula": "Ba6AgAu2P", "space_group": "R3", "property": "Bader charges", "method": {"name": "r²SCAN, with Bader's analysis of the density", "program": "our DFT code", "known_error": "In our tests on over 100 crystals, our DFT code's and VASP's mean charges of an element differed by 0.01 e in the median, and by about 0.3 e at most, in perchlorates, where our DFT code's match a calculation with all the electrons."}, "notes": ["Sites are numbered by element in the order of the structure's list, and are given only where an element's atoms differ by 0.05 e or more.", "A Bader charge is not an oxidation state: in a salt it's usually smaller, and in an alloy it also counts how the atoms share the space.", "Our own script averages the atoms' charges, and gives any maximum of the density on a bond between two like atoms of a non-metal or metalloid to those atoms.", "Electrons between the atoms, as in an electride, count as an atom's unless the density has a maximum there.", "The values leave out spin–orbit coupling."], "values": {"mean_charges_e": {"Ba": 1.1, "Ag": -1.43, "Au": -1.62, "P": -1.97}, "charges_of_unlike_sites_e": {"Au1": -1.64, "Au2": -1.59}, "mean_basin_volumes_Å3": {"Ba": 39.7, "Ag": 54.8, "Au": 54.2, "P": 45.5}}, "structure": {"cell": {"a": 8.166, "c": 23.204}, "sites": [["Ba", "9b", 0.0011, 0.3444, 0], ["Ba", "9b", 0.0056, 0.6987, 0.1724], ["Ag", "3a", 0, 0, 0.7591], ["Au", "3a", 0, 0, 0.0756], ["Au", "3a", 0, 0, 0.5827], ["P", "3a", 0, 0, 0.2605]], "relaxed_in": "r²SCAN", "starting_structure": "a calculated one from the Alexandria database"}, "ground_state": {"method": "r²SCAN", "program": "our DFT code", "energy_above_hull_meV_per_atom": 67, "magnetic_order": "none"}, "run_times": {"this_property": ["Our DFT code, r²SCAN single point with Bader charges (10 atoms, 6×6×6 k-mesh): 20 s on 16 vCPUs (AMD EPYC)."]}}